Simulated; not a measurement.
{"formula": "Sc5PdZn4", "space_group": "P4/mmm", "property": "optical response and colour of a metal", "method": {"name": "r²SCAN", "program": "dft", "known_error": "In our tests on 21 metals, its reflectance near 633 nm missed the measured one by 4 percentage points in the median, but by 19 to 28 in copper, TiN and AuAl₂, and in an earlier test by 38 in VN."}, "notes": ["The spectrum is that of independent particles, without local fields or spin–orbit coupling. The free electrons' damping isn't calculated, but taken as 0.1 eV. The transitions between bands are smeared by 0.1 eV, and their lifetimes, which would smooth peaks and dips, are left out.", "A reflectance is a flat surface's at normal incidence, and the colour is that of its mirror reflection in daylight. They and ε are means over polarisations. The film is free-standing and has that mean ε, and the sunlight is AM1.5G. The sphere is far smaller than the wavelength, and a value for a range is a mean over photon energy.", "The lowest plasmon is taken as the first energy at which ε₁ rises through zero with an ε₂ under 2, or under 5 if that zero is sharp. The strongest peak of energy loss can lie far higher. Over 8 eV ε₁ often grazes zero, so the plasmon can be many eV wide, and another zero could have counted. Its energy hasn't been tested against measurement."], "values": {"unscreened_plasma_energy_of_free_electrons_eV": 4.36, "least_unscreened_plasma_energy_over_polarisations_eV": 3.81, "polarisation_of_plasmon_and_onset": "across c", "lowest_plasmon_eV": 12.93, "interband_onset_eV": null, "reflectance_percent": {"450 nm": 42, "550 nm": 46, "633 nm": 49, "650 nm": 49}, "permittivity_at_633_nm": {"ε1": -0.67, "ε2": 14}, "interband_ε2": {"0.5 eV": 20, "0.75 eV": 16, "1 eV": 18, "1.25 eV": 15, "1.5 eV": 17, "2 eV": 13, "3 eV": 10, "5 eV": 9.5}, "plasmonic_quality_−ε1/ε2_at_633_nm": 0.05, "colour_CIELAB": {"L*": 74, "a*": 1, "b*": 4, "C*": 4}, "sunlight_absorbed_by_an_opaque_piece_percent": 47, "daylight_through_a_10_nm_film_percent": 34, "width_of_hyperbolic_range_eV": 0.0, "absorption_of_a_small_sphere_in_water_um2_per_um3": {"400 to 700 nm": 20, "700 to 1350 nm": 8.0}, "mean_interband_ε2_from_800_to_2500_nm": 16}, "structure": {"cell": {"a": 3.329, "c": 16.559}, "sites": [["Sc", "1a", 0, 0, 0], ["Sc", "2g", 0, 0, 0.2015], ["Sc", "2g", 0, 0, 0.4028], ["Pd", "1d", 0.5, 0.5, 0.5], ["Zn", "2h", 0.5, 0.5, 0.1013], ["Zn", "2h", 0.5, 0.5, 0.3007]], "relaxed_in": "r²SCAN", "starting_structure": "a calculated one from the Alexandria database"}, "ground_state": {"method": "r²SCAN", "program": "dft", "energy_above_hull_meV_per_atom": 0, "magnetic_order": "none"}, "notes_on_the_results": {"notes": ["The free electrons' plasma energy is 4.36 eV (4.6 across c and 3.8 along c). The plasmon is given for light polarised across c, where the crystal conducts best. That polarisation's ε₁ first rises through zero at 1.33 eV, but with an ε₂ of 15 that is too damped to count as a plasmon. The lowest zero that is sharp, or has little loss, is the plasmon at 12.93 eV.", "Up to 8 eV, the mean ε₂ of the transitions between bands has a local peak of 9.9 at 6.0 eV. For light polarised across c, the ε₂ of the transitions between bands is already over 1 at 0.3 eV, the lowest energy that is looked at, so no onset is given. A clear window, in which it stays under 1 just above the plasmon, is looked for only where the plasmon lies under 5 eV.", "At 633 nm, depending on the polarisation, it reflects 48% across c and 50% along c, a contrast of 3 points by the unrounded values.", "The absorption of a small sphere of it in water has no strong, clear peak between 0.5 and 5 eV, but rises to 49 μm² per μm³ by 5 eV. The sphere's plasmon needs ε₁ near −3.5 and a small ε₂.", "From 2.05 eV to 2.34 eV, ε₁ is negative for one polarisation and positive for another, and that is the widest of several such stretches. But to count as hyperbolic it has to be larger in size than ε₂ in both, and no such range is 0.05 eV wide. Within that stretch it comes nearest at 2.28 eV, where ε is 0.45 + 13i across c and −0.47 + 11i along c."]}, "run_times": {"this_property": ["r²SCAN single point with independent-particle optics (10 atoms, 324 k-points, 162-point k-mesh for the optics, 148 bands, k·p interpolation between the k-points): 90 s on 4 vCPUs (AMD EPYC)."]}}